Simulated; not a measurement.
{"series": "Permittivity and gap: perovskite BaTiO₃, as a (hkl) film at 0% biaxial strain", "what_changes": "the film's plane", "about": "These values are gathered from the members' own records, and the series may have further members that aren't given here. A pair of members is compared in the methods that have both. The methods disagree on it if two put it in opposite orders, each by more than any stated margin, and it's otherwise too close to tell if one is within that margin. Signs are counted likewise. A percentage is null where the mean size is within the margin. Agreement between methods doesn't show that they're right.", "quantities": [{"quantity": "1000 over the static permittivity normal to the film", "methods_and_checks": ["DFT in VASP at 0 K, in small ordered cells, from structures that the learned potential PET-MAD proposed. Each functional has its own relaxations. A ferroelectric cell's permittivity is that of one frozen domain. So a dopant or strain that makes it more polar can lower it here, and yet raise it at room temperature, by bringing the Curie point nearer. No such permittivity has a check against measurements. Of the checks against measurements that bear on such cells, r²SCAN+rVV10 passed 2 and missed 3, as the members' records say."], "members": [{"member": "(001)", "note": "By formal charges, its ions' shifts give a polarisation in µC/cm² of 23.3 in r²SCAN+rVV10, 22.7 in PBEsol and 17.6 in the LDA. Its own record lists a doubt.", "r²SCAN+rVV10": 20.6, "PBEsol": 18.0, "LDA": 11.0}, {"member": "(110)", "note": "By formal charges, its ions' shifts give a polarisation in µC/cm² of 23.6 in r²SCAN+rVV10, 22.8 in PBEsol and 17.7 in the LDA. Its own record lists a doubt.", "r²SCAN+rVV10": 26.5, "PBEsol": 22.8, "LDA": 14.6}, {"member": "(111)", "note": "By formal charges, its ions' shifts give a polarisation in µC/cm² of 23.2 in r²SCAN+rVV10, 22.6 in PBEsol and 17.6 in the LDA. Its own record lists a doubt.", "r²SCAN+rVV10": 17.0, "PBEsol": 15.0, "LDA": 9.5}], "agreement": {"margin": 0.4, "all methods": {"on_each_member's_sign": {"agree": 3, "disagree": 0}, "on_each_pair's_order": {"agree": 3, "disagree": 0}}, "PBEsol against r²SCAN+rVV10": {"on_each_member's_sign": {"agree": 3, "disagree": 0}, "on_each_pair's_order": {"agree": 3, "disagree": 0}, "mean_difference": -2.77, "mean_absolute_difference_as_percent_of_the_mean_size": 12.9, "mean_absolute_difference_in_changes_between_members_as_percent_of_their_mean_size": 17.9}, "LDA against r²SCAN+rVV10": {"on_each_member's_sign": {"agree": 3, "disagree": 0}, "on_each_pair's_order": {"agree": 3, "disagree": 0}, "mean_difference": -9.67, "mean_absolute_difference_as_percent_of_the_mean_size": 45.2, "mean_absolute_difference_in_changes_between_members_as_percent_of_their_mean_size": 46.3}}}, {"quantity": "1000 over the mean static permittivity", "methods_and_checks": ["DFT in VASP at 0 K, in small ordered cells, from structures that the learned potential PET-MAD proposed. Each functional has its own relaxations. A ferroelectric cell's permittivity is that of one frozen domain. So a dopant or strain that makes it more polar can lower it here, and yet raise it at room temperature, by bringing the Curie point nearer. No such permittivity has a check against measurements. Of the checks against measurements that bear on such cells, r²SCAN+rVV10 passed 2 and missed 3, as the members' records say."], "members": [{"member": "(001)", "note": "By formal charges, its ions' shifts give a polarisation in µC/cm² of 23.3 in r²SCAN+rVV10, 22.7 in PBEsol and 17.6 in the LDA. Its own record lists a doubt.", "r²SCAN+rVV10": 20.3, "PBEsol": 17.7, "LDA": 11.1}, {"member": "(110)", "note": "By formal charges, its ions' shifts give a polarisation in µC/cm² of 23.6 in r²SCAN+rVV10, 22.8 in PBEsol and 17.7 in the LDA. Its own record lists a doubt.", "r²SCAN+rVV10": 20.8, "PBEsol": 18.2, "LDA": 11.6}, {"member": "(111)", "note": "By formal charges, its ions' shifts give a polarisation in µC/cm² of 23.2 in r²SCAN+rVV10, 22.6 in PBEsol and 17.6 in the LDA. Its own record lists a doubt.", "r²SCAN+rVV10": 19.8, "PBEsol": 17.3, "LDA": 11.0}], "agreement": {"margin": 0.4, "all methods": {"on_each_member's_sign": {"agree": 3, "disagree": 0}, "on_each_pair's_order": {"agree": 2, "disagree": 0, "too_close_to_tell": 1}}, "PBEsol against r²SCAN+rVV10": {"on_each_member's_sign": {"agree": 3, "disagree": 0}, "on_each_pair's_order": {"agree": 2, "disagree": 0, "too_close_to_tell": 1}, "mean_difference": -2.57, "mean_absolute_difference_as_percent_of_the_mean_size": 12.6, "mean_absolute_difference_in_changes_between_members_as_percent_of_their_mean_size": 10.0}, "LDA against r²SCAN+rVV10": {"on_each_member's_sign": {"agree": 3, "disagree": 0}, "on_each_pair's_order": {"agree": 2, "disagree": 0, "too_close_to_tell": 1}, "mean_difference": -9.07, "mean_absolute_difference_as_percent_of_the_mean_size": 44.7, "mean_absolute_difference_in_changes_between_members_as_percent_of_their_mean_size": 40.0}}}, {"quantity": "the permittivity between fields of ±1 MV/cm normal to the film", "methods_and_checks": ["DFT in VASP at 0 K, in small ordered cells, from structures that the learned potential PET-MAD proposed. Each functional has its own relaxations. Of the checks against measurements that bear on such cells, r²SCAN+rVV10 passed none and missed 1, as the members' records say."], "members": [{"member": "(001)", "note": "The field switches it in the LDA. Its own record lists a doubt.", "r²SCAN+rVV10": 52.3, "PBEsol": 64.9, "LDA": 260.0}, {"member": "(110)", "note": "The field switches it in the LDA. Its own record lists a doubt.", "r²SCAN+rVV10": 38.0, "PBEsol": 44.8, "LDA": 326.0}, {"member": "(111)", "note": "The field switches it in the LDA. Its own record lists a doubt.", "r²SCAN+rVV10": 62.2, "PBEsol": 73.4, "LDA": 202.0}], "agreement": {"margin": 1.9, "all methods": {"on_each_member's_sign": {"agree": 3, "disagree": 0}, "on_each_pair's_order": {"agree": 0, "disagree": 3}}, "PBEsol against r²SCAN+rVV10": {"on_each_member's_sign": {"agree": 3, "disagree": 0}, "on_each_pair's_order": {"agree": 3, "disagree": 0}, "mean_difference": 10.2, "mean_absolute_difference_as_percent_of_the_mean_size": 20.1, "mean_absolute_difference_in_changes_between_members_as_percent_of_their_mean_size": 24.0}, "LDA against r²SCAN+rVV10": {"on_each_member's_sign": {"agree": 3, "disagree": 0}, "on_each_pair's_order": {"agree": 0, "disagree": 3}, "mean_difference": 212.0, "mean_absolute_difference_as_percent_of_the_mean_size": 416.7, "mean_absolute_difference_in_changes_between_members_as_percent_of_their_mean_size": 612.4}}}, {"quantity": "the gap, in eV", "methods_and_checks": ["DFT in VASP at 0 K, in small ordered cells, from structures that the learned potential PET-MAD proposed. Each functional has its own relaxations, but for the hybrids and any G₀W₀, which are on the r²SCAN+rVV10 structures. Of the checks against measurements that bear on such cells, HSE06 passed 1 and missed none, as the members' records say."], "members": [{"member": "(001)", "note": "Its own record lists a doubt.", "r²SCAN+rVV10": 2.75, "PBEsol": 2.31, "LDA": 2.13, "HSE06": 3.86, "dielectric-dependent hybrid": 3.87}, {"member": "(110)", "note": "Its own record lists a doubt.", "r²SCAN+rVV10": 2.76, "PBEsol": 2.32, "LDA": 2.13, "HSE06": 3.87, "dielectric-dependent hybrid": 3.89}, {"member": "(111)", "note": "Its own record lists a doubt.", "r²SCAN+rVV10": 2.72, "PBEsol": 2.29, "LDA": 2.12, "HSE06": 3.83, "dielectric-dependent hybrid": 3.84}], "agreement": {"margin": 0.02, "all methods": {"on_each_member's_sign": {"agree": 3, "disagree": 0}, "on_each_pair's_order": {"agree": 0, "disagree": 0, "too_close_to_tell": 3}}, "PBEsol against r²SCAN+rVV10": {"on_each_member's_sign": {"agree": 3, "disagree": 0}, "on_each_pair's_order": {"agree": 1, "disagree": 0, "too_close_to_tell": 2}, "mean_difference": -0.437, "mean_absolute_difference_as_percent_of_the_mean_size": 15.9, "mean_absolute_difference_in_changes_between_members_as_percent_of_their_mean_size": 25.0}, "LDA against r²SCAN+rVV10": {"on_each_member's_sign": {"agree": 3, "disagree": 0}, "on_each_pair's_order": {"agree": 0, "disagree": 0, "too_close_to_tell": 3}, "mean_difference": -0.617, "mean_absolute_difference_as_percent_of_the_mean_size": 22.5, "mean_absolute_difference_in_changes_between_members_as_percent_of_their_mean_size": 75.0}, "HSE06 against r²SCAN+rVV10": {"on_each_member's_sign": {"agree": 3, "disagree": 0}, "on_each_pair's_order": {"agree": 2, "disagree": 0, "too_close_to_tell": 1}, "mean_difference": 1.11, "mean_absolute_difference_as_percent_of_the_mean_size": 40.5, "mean_absolute_difference_in_changes_between_members_as_percent_of_their_mean_size": 0.0}, "dielectric-dependent hybrid against r²SCAN+rVV10": {"on_each_member's_sign": {"agree": 3, "disagree": 0}, "on_each_pair's_order": {"agree": 2, "disagree": 0, "too_close_to_tell": 1}, "mean_difference": 1.12, "mean_absolute_difference_as_percent_of_the_mean_size": 40.9, "mean_absolute_difference_in_changes_between_members_as_percent_of_their_mean_size": 25.0}}}]}